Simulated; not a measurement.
{"formula": "ZrO2", "space_group": "Pca2_1", "property": "point defect", "of": {"defect": "K on Zr's site"}, "method": {"name": "HSE06 supercell at one k-point, with the atoms relaxed from where r²SCAN left them after a search in PBEsol, and corrected for its size, with r²SCAN's changes of energy in a larger supercell of 192 atoms", "program": "VASP 6.6.1, with our DFT code for the band gap and the permittivities, and pydefect 0.10.1 for the correction", "known_error": "This sort of defect wasn't checked systematically, but donors' levels deeper than 0.1 eV were 0.3 eV from measured ones on average, and anion vacancies' 0.5 eV; it binds localised holes less deeply than our study in r²SCAN, by up to 2 eV in the widest gaps; those tests had no larger supercell and no relaxation in the hybrid. This method failed a later check on impurities of many sorts, though it would have passed without the cases in Ge. It missed 11 of 52 measured levels, and we allowed at most a fifth. With each missed one put at a band edge, it was off by 17% of the gap on average, and a guess of mid-gap by 24%. That leaves out 54 more, which it hadn't settled or hadn't been run for. Of the 33 in hosts other than Ge it missed 2, and was off by 9%, against that guess's 24%."}, "notes": ["Charges from +3 to −3 were calculated, in a supercell of 96 atoms whose images lie 10.6 Å apart. There, at one mean-value k-point, away from Γ, VASP relaxed 81 defect structures with PBEsol, and then, with r²SCAN, the best at each charge that the defect held. A relaxation stops, often at its first step in the second functional, once it is predicted to gain under 4 meV more in the first or 8 meV in the second, and that gain is counted. One that runs out of steps may have up to 50 meV left. The size correction (after Kumagai and Oba) uses a static permittivity of 22 to 28 by axis.", "This K has no valence electron left to give once the defect's charge is −3, so at −1 and +3 the further holes are on the host's atoms. Only the nearest neighbours are listed, so longer bonds may be left out.", "The remaining notes are on the crystal's structure and ground state.", "The gap in r²SCAN is typically 20 to 30% too narrow, by our tests."], "caution": "Some of these results are doubtful; see the notes after them.", "structure": {"cell": {"a": 5.287, "b": 5.073, "c": 5.098}, "sites": [["Zr", "4a", 0.0306, 0.2336, 0], ["O", "4a", 0.1342, 0.4323, 0.3582], ["O", "4a", 0.2294, 0.9637, 0.7512]], "relaxed_in": "r²SCAN", "starting_structure": "a calculated one from the Materials Project"}, "values": {"host_band_gap_eV": 5.51, "stable_charges": null, "transition_levels": [{"charges": "+3/0", "above_valence_band_eV": null, "below_conduction_band_eV": null}, {"charges": "0/-1", "above_valence_band_eV": 1.08, "below_conduction_band_eV": 4.43}, {"charges": "-1/-3", "above_valence_band_eV": 1.71, "below_conduction_band_eV": 3.8}]}, "ground_state": {"method": "r²SCAN", "program": "our DFT code", "energy_above_hull_meV_per_atom": 17, "magnetic_order": "none"}, "notes_on_the_results": {"notes": ["VASP then relaxed the perfect cell and eight of the defect's structures in HSE06, on the same lattice. The perfect cell's atoms moved by up to 0.02 Å, which gained 0.04 eV, and the defect's structures were given the same moves beforehand. The valence-band top is the perfect cell's highest level, moved by r²SCAN's step from its k-point to the true top. The gap of 5.51 eV is HSE06's by our DFT code on r²SCAN's structure, plus the 0.01 eV by which relaxing widened it at the cell's k-point.", "The study in r²SCAN has these doubts. The closed shell at a charge of +1 came out unstable beside a stable open one, from whose structure it wasn't started. So a lower form or spin of it may have been missed, and its energy and levels aren't settled. By this method a hole also traps itself in the perfect crystal, by 0.52 eV, so no more than the rest of its depth binds it to the defect. The hybrid started only from its structures, so a level beside a charge of +1 isn't settled here either.", "With r²SCAN, VASP also relaxed the states that are stable or nearly so in a larger supercell, of 192 atoms whose images lie 14.4 Å apart, and corrected them likewise. That changed their energies by +0.08 eV at +3, +0.04 eV at +2, +0.04 eV at +1, −0.07 eV at 0, −0.04 eV at −1, −0.04 eV at −2 and −0.07 eV at −3. HSE06 wasn't run in that cell, and its energies at those charges are given the same changes.", "As the Fermi level rises through the gap, the defect's charge seems to go from +3 to 0, then −1, then −3. (+3/0) isn't settled, and came out 1.01 eV above the valence-band top and 4.49 eV below the conduction-band bottom. It takes more than one electron at once (negative U), and there the charge +2 lies 0.45 eV higher and +1 lies 0.19 eV higher. (0/−1) lies 1.08 eV above the valence-band top and 4.43 eV below the conduction-band bottom. (−1/−3) lies 1.71 eV above the valence-band top and 3.80 eV below the conduction-band bottom. It takes more than one electron at once (negative U), and there the charge −2 lies 0.20 eV higher.", "Counting from the valence-band top, the study from r²SCAN's energies, in HSE06's gap of 5.50 eV on r²SCAN's structure, has (+3/0) at 0.80 eV; (0/−1) at 1.13 eV; (−1/−2) at 1.54 eV; (−2/−3) at 1.61 eV. That study's energy at a charge of −2 isn't plain r²SCAN's, whose self-interaction tends to spread a carrier. The trapped hole's energy is taken from its orbital, as calculated in the same structure without that carrier. Not all of that study's levels are settled.", "At a charge of −3, it has 7 O at 2.32 to 2.55 Å, where Zr had 7 O at 2.04 to 2.29 Å. At a charge of −1, it has 8 O at 2.45 to 2.89 Å, where Zr had 7 O at 2.04 to 2.29 Å, and lies 0.4 Å off the site, and one O atom has moved 1.0 Å away from the defect's site, and two O have formed a bond of 1.46 Å. At a charge of 0, with one unpaired electron and 89% of the atoms' spin on two O, it has 8 O at 2.44 to 2.79 Å, where Zr had 7 O at 2.04 to 2.29 Å, and lies 0.4 Å off the site, and one O atom has moved 1.1 Å away from the defect's site, and two O have formed a bond of 1.46 Å. At a charge of +3, it has 9 O at 2.45 to 2.92 Å, where Zr had 7 O at 2.04 to 2.29 Å, and lies 0.7 Å off the site, and 2 O atoms have moved 1.2 to 1.3 Å off their sites, and two O have formed a bond of 1.44 Å.", "At a charge of +1 it can rearrange, but the best such structure that was found misses being stable by 0.19 eV where it comes nearest: it has 7 O at 2.36 to 2.88 Å, where Zr had 7 O at 2.04 to 2.29 Å (of which 1 O is now 3.02 Å away), and lies 0.7 Å off the site, and 2 O atoms have moved 1.2 to 1.3 Å off their sites, and two O have formed a bond of 1.45 Å.", "The defect's own relaxation in HSE06 gained 0.10 eV at +3, 0.04 eV at +2, 0.06 eV at +1, 0.05 eV at 0, 0.04 eV at −1, 0.03 eV at −2 and 0.02 eV at −3. With self-interaction taken out, the study in r²SCAN traps a hole 1.61 eV from the valence-band top, at a charge of −2. Methods can differ by half an eV or more on such a carrier, even on one structure.", "The following capture's numbers are only for information, and aren't settled, since one of its two states isn't counted as stable. At a charge of −1 the defect can capture an electron from the conduction-band bottom, which frees 3.60 eV. Its luminescence isn't settled, since with the atoms held the charge of −2 didn't stay on the defect, so these numbers are only for information. The atoms then move, by 5.9 amu^½ Å in mass-weighted distance, and give 3.64 eV to phonons, which is more than that, so it gives off no light. Of that relaxation, 0.17 eV is the correction for the cell's size, mostly for the ions' polarisation beyond it. The motion and its forces are only those within the cell. By the forces that set off that motion, the phonons' mean energy is 55 meV, and so the Huang–Rhys factor is 66. The two states' parabolas cross 0.00 eV up, which is the classical barrier to capture without light. Any error in HSE06's gap passes into these energies. This capture is at the level (−1/−2), 1.91 eV above the valence-band top and 3.60 eV below the conduction-band bottom. That isn't among the levels above, since the state at a charge of −2 misses being stable by 0.20 eV where it comes nearest. In that state, with one unpaired electron and 86% of the atoms' spin on two O, it has 7 O at 2.36 to 2.58 Å, where Zr had 7 O at 2.04 to 2.29 Å.", "At a charge of −1 at least one starting structure didn't settle, or rearranged the whole cell, and is left out.", "HSE06 often makes so wide a gap too narrow, by a few tenths of an eV or, in the widest, by over 2 eV, so levels may lie further from one edge or both than is given, and one just inside the true gap may be missed.", "This defect has no settled list of stable charges in r²SCAN, HSE06 or DD-RSH-CAM, so the functionals aren't compared on those, or on whether it has donor or acceptor levels. Of the levels that can be compared, (0/−1) differs most: r²SCAN, HSE06 and DD-RSH-CAM put it 21%, 20% and 29% of the way up their gaps, and differ by 9% of the gap. Levels that aren't settled in r²SCAN, HSE06 or DD-RSH-CAM are left out of this comparison, and the functionals may differ more on those. These results aren't independent: each hybrid starts from r²SCAN's structures and spins and tries no other charge, and r²SCAN takes HSE06's band edges.", "Across a series of dopants on Zr's site in this crystal, r²SCAN, HSE06 and DD-RSH-CAM agree on the trend of the levels that all three give as values. Among 12 dopants, 24 pairs of those levels have the same charges and lie at least 5% of the gap apart in some functional, and all three put 24 of these pairs in the same order. That leaves out any level that one of them doesn't settle, on which they may agree less. On whether a dopant can turn positive, negative, both or neither anywhere in the gap, they agree for 9 of the 10 whose stable charges all three give.", "The remaining notes are on the crystal's structure and ground state.", "The crystal lies 17 meV per atom above another structure of this formula, a measured one (COD 2300296) in space group P2_1/c."]}, "run_times": {"this_property": ["Our DFT code, r²SCAN single point (12 atoms, 72 k-points): 4 s on 4 vCPUs (AMD EPYC).", "Our DFT code, HSE06 single point with band energies (12 atoms, 36 k-points, bands at 8 k-points): 55 s on 16 vCPUs (Intel Xeon).", "Our DFT code, r²SCAN single point with band energies (12 atoms, 128 k-points, bands at 4 k-points): 6 s on 4 vCPUs (AMD EPYC).", "Our DFT code, r²SCAN DFPT Γ-point phonons, permittivity and Born charges with their ground state (12 atoms, 72 k-points, further k-points of its own for the field's response): 13 s on 16 vCPUs (AMD EPYC).", "pydefect, finite-size charge corrections, 105 runs: 2 to 4 s each on 4 vCPUs, summing to 4.3 min.", "Its runs, timed or not, include those on the perfect crystal, and the semilocal search for the defect's structures."]}}